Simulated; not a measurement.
{"property": "core-level binding energies and their shifts (XPS)", "surface": "bare RuAl(110)", "species": "HNMe2 (dimethylamine), adsorbed whole. Its N is bonded to 1 Ru of the surface.", "structure_from": "r²SCAN+rVV10 in our DFT code relaxed it, after a search with a learned potential. It's the lowest structure found in which the adsorbate stays whole, and its reactions, which may lead lower, weren't searched for. In that functional it lies at -1.41 eV from the clean slab and the free adsorbate.", "series": ["Core levels after adsorption of ammonia and the methylamines on bare RuAl(110), changing the number of methyl groups", "Core levels after adsorption of the secondary amines on bare RuAl(110), changing the alkyl groups", "Core levels after adsorption of HNMe2 on bare silicides and aluminides, changing the compound"], "slab": "The slab was cut from the bulk crystal, with 4 atomic layers. The lowest 2 are held at the bulk's places. Here its cell has 32 Ru, 32 Al, 2 C, N and 7 H in all, on 1.00 nm², which makes 1.00 of the added species per nm².", "definition": "A binding energy is the energy that takes one electron out of that atom's core shell, with the other electrons relaxed and the nuclei held, as in the main line of an X-ray photoelectron spectrum (XPS). It counts from the Fermi level. For a shift from a gas, the clean face's work function is added. A shift is this line less the other, so that a positive one is a higher binding energy. Its initial-state part is the change in the depth of the shell's Kohn–Sham level without a hole, and its final-state part is the rest, which is negative where the hole is better screened. Satellites, multiplets and vibrations are left out.", "method": "Plane-wave PAW DFT in VASP 6.6.1, in r²SCAN, RPBE and PBEsol, all on that one structure, with a cutoff of 450 eV, real-space projectors, Gaussian smearing of 0.15 eV, a Γ-centred 3×3 mesh, and the Coulomb kernel cut off across the vacuum. The PAW files are Ru, Al_GW, C, N_GW and H. Each energy is the difference of two self-consistent total energies, with and without the hole (ΔSCF). The hole is spherical and has no spin, and the rest of the core is frozen. The runs have no spin. The electron goes to the Fermi level. Our own classical correction, for a charge and its mirror image with the calculated dipole, takes out the repulsion of the hole's periodic images. Charges are Bader's, from critic2, and count the hole's own. They're only a rough guide to a shift, since a hole makes its atom's basin swell, and the border between two atoms of one element moves easily. So a species' gain of Bader electrons overstates what the hole draws from the slab, most of all where its atom is bonded to the surface. A bond here is a distance within about 0.4 Å of the sum of two covalent radii.", "scale": "The calculation gives only differences, so each functional is made to match one measured line of each element, which no shift depends on: N 1s at 405.52 eV in NH3 gas (as given by Jana and Herbert, 2023); C 1s at 290.84 eV in CH4 gas (as given by Wang and Chong, 2025); Ru 3d5/2 at 280 eV from the Fermi level in ruthenium (as given by the X-Ray Data Booklet); Al 2p3/2 at 72.7 eV from the Fermi level in aluminium (as given by Preobrajenski et al., 2021).", "known_errors": "Our lab check was on faces of metals, clean and with atoms or small molecules. r²SCAN missed 19 measured shifts of the substrate's own top atoms by 0.07 eV on average, or 20% of their mean size (RPBE by 0.06 eV and PBEsol by 0.06 eV), and by 0.1 at most, and had the right sign in 15 of the 15 of 0.2 eV or more. It missed 34 binding energies by 0.20 eV on average, or 0.05% (RPBE by 0.26 eV and PBEsol by 0.27 eV), and by 0.7 at most. In a change of those from one species or surface to another it missed by 0.29 eV, or 23% of the changes' mean size. That met our own marks. It had no case like this one, with such a species on this sort of substrate, so these values' errors may be larger. The scale of Ru and Al is set in a metallic crystal, and carries over to other materials less well. On such scales r²SCAN's binding energies of gases were off from measurements by -0.1 to +0.1 eV for Sn, -1.2 to -0.3 eV for Ti, -1.1 to -0.3 eV for Cr, +0.3 to +0.4 eV for Fe and +0.2 to +0.9 eV for Co (at most 0.3%), and no other element was tested. A distance between such a line and another element's has that error too, and shifts between like compounds should be surer. On the molecules by which we chose the PAW files, r²SCAN's shifts differed on average from those of all-electron PySCF, whose whole core relaxes, by 0.04 eV for N (1%; 8 molecules; 0.02 eV in the final-state part alone), 0.05 eV for C (1%; 10 molecules; 0.03 eV in the final-state part alone), 0.34 eV for Ru (5%; 3 molecules; 0.07 eV in the final-state part alone) and 0.15 eV for Al (6%; 6 molecules; 0.09 eV in the final-state part alone). In tests on Al, Cu or Ru, a line moved by 0.02 eV on average and 0.07 at most with the holes twice as far apart, at the same coverage (6 holes, in PBEsol); by 0.01 eV on average and 0.02 at most with a finer k-mesh (6 holes, in PBEsol); by 0.04 eV on average and 0.14 at most with a cutoff of 600 eV and exact projectors (6 holes, in r²SCAN). At the top of a tall species the holes' distance moved one by 0.11 eV. No thicker slab of a metal was tested. No shift of a surface species from a free molecule was checked against measurements, and such a one also has the error of the face's vacuum level. The lines are for this coverage, and include the field of the species in the other cells. In three PBEsol tests outside metals, a quarter of the coverage moved a line by 0.14 to 0.37 eV, or 14 to 27% of the species' change to the vacuum level. A line also depends on its structure: bonds 0.02 Å shorter moved one molecule's Hf 4f by 0.22 eV.", "substrate": {"about": "Its own lines are of a hole in a supercell of 128 atoms of the bulk crystal, at the slab's calculated lattice. The scales' crystals have lattices of their own, so even a pure metal's line can differ a little from the one that sets its scale.", "binding_energy_eV": {"Ru 3d5/2": {"r²SCAN": 278.67, "RPBE": 278.71, "PBEsol": 278.68}, "Al 2p3/2": {"r²SCAN": 71.62, "RPBE": 71.71, "PBEsol": 71.67}}, "clean_face's_work_function_eV": {"r²SCAN": 4.75, "RPBE": 4.58, "PBEsol": 4.8}, "work_function_with_the_species_in_r²SCAN_eV": 3.79}, "lines": [{"line": "N 1s", "atom": "N1", "which_is": "N in HNMe2, bonded to H and 2 C, and to Ru of the surface", "atoms_like_it_with_itself": 1, "bond_lengths_ang": {"H": [1.02], "C": [1.48, 1.48], "surface Ru": [2.25]}, "height_over_the_clean_face's_outermost_heavy_atom_ang": 2.4, "binding_energy_eV": {"r²SCAN": 400.05, "RPBE": 400.08, "PBEsol": 400.14}, "shifts": [{"from": "free HNMe2's N bonded to H and 2 C", "eV": {"r²SCAN": -0.06, "RPBE": -0.17, "PBEsol": -0.03}, "initial-state_part_in_r²SCAN_eV": 2.77, "final-state_part_in_r²SCAN_eV": -2.83}], "in_r²SCAN": {"bader_charge_without_and_with_the_hole_e": [-1.11, -1.18], "species'_gain_of_bader_electrons_with_the_hole": 0.39, "correction_for_the_hole's_images_already_included_eV": -0.06}}, {"line": "C 1s", "atom": "C2", "which_is": "C in HNMe2, bonded to 3 H and N", "atoms_like_it_with_itself": 2, "bond_lengths_ang": {"H": [1.09, 1.09, 1.1], "N": [1.48]}, "height_over_the_clean_face's_outermost_heavy_atom_ang": 3.1, "binding_energy_eV": {"r²SCAN": 285.83, "RPBE": 285.81, "PBEsol": 285.74}, "shifts": [{"from": "free HNMe2's C bonded to 3 H and N", "eV": {"r²SCAN": -0.82, "RPBE": -0.96, "PBEsol": -0.87}, "initial-state_part_in_r²SCAN_eV": 1.51, "final-state_part_in_r²SCAN_eV": -2.33}], "in_r²SCAN": {"bader_charge_without_and_with_the_hole_e": [0.33, -0.8], "species'_gain_of_bader_electrons_with_the_hole": 0.37, "correction_for_the_hole's_images_already_included_eV": -0.08}}, {"line": "Ru 3d5/2", "atom": "Ru3", "which_is": "surface Ru bonded to 6 Al and 4 Ru, and to N of the species", "atoms_like_it_with_itself": 1, "bond_lengths_ang": {"Al": [2.58, 2.58, 2.59, 2.59, 2.67, 2.67], "Ru": [3.0, 3.0, 3.08, 3.08], "species N": [2.25]}, "height_over_the_clean_face's_outermost_heavy_atom_ang": 0.2, "binding_energy_eV": {"r²SCAN": 278.9, "RPBE": 278.91, "PBEsol": 278.91}, "shifts": [{"from": "the substrate's own line", "eV": {"r²SCAN": 0.23, "RPBE": 0.2, "PBEsol": 0.22}, "initial-state_part_in_r²SCAN_eV": 0.36, "final-state_part_in_r²SCAN_eV": -0.13}], "in_r²SCAN": {"bader_charge_without_and_with_the_hole_e": [-1.49, -1.36], "correction_for_the_hole's_images_already_included_eV": 0.0}}], "agreement_of_the_functionals": {"shifts_whose_sign_they_agree_on": 2, "shifts_whose_sign_they_disagree_on": 0, "other_shifts_within_0.1_eV_of_zero_in_one_or_more": 1, "their_mean_span": "0.10 eV, or 28% of the shifts' mean size"}, "clean_face's_top_atoms'_binding_energies_in_r²SCAN_eV": ["Ru bonded to 6 Al and 4 Ru, 0.0 Å deep: 278.53", "Ru bonded to 8 Al and 6 Ru, 2.1 Å deep: 278.81"], "structure": {"about": "In Å, with z along the outward normal. The atoms with lines are numbered, and the rest of the species and the slab's nearest atoms follow.", "cell_ang": [[11.907, 0.0, 0.0], [-5.954, 8.42, 0.0], [0.0, 0.0, 21.0]], "atoms": ["N1 0.00 0.00 0.00", "C2 -1.19 0.54 0.69", "Ru3 -0.01 0.09 -2.25", "C 1.22 0.47 0.68", "H -2.09 0.12 0.24", "H -1.16 0.31 1.76", "H -1.21 1.62 0.56", "H -0.03 -1.01 0.10", "H 2.10 0.00 0.21", "H 1.20 0.23 1.75", "H 1.30 1.55 0.56", "Al -1.49 2.19 -2.43", "Al 1.48 2.19 -2.44", "Al 1.48 -2.02 -2.44", "Al -1.51 -2.01 -2.44", "Al -1.48 0.09 -4.48", "Al 1.46 0.09 -4.48", "Ru 2.99 0.08 -2.43", "Ru -3.01 0.09 -2.43", "Ru -0.01 -2.01 -4.50", "Ru -0.01 2.19 -4.51"]}, "run_times": ["the ground state of a slab in VASP, in PBEsol and then RPBE and then r²SCAN (74 atoms): 856 s on 16 vCPUs (AMD EPYC).", "a core hole of a slab in VASP, in PBEsol and then RPBE and then r²SCAN, 3 runs (74 atoms): 733 to 1,010 s each on 16 vCPUs (AMD EPYC)."]}